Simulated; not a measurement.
{"material": "amorphous As₄₆Te₅₄", "family": "infrared chalcogenide glasses", "design": {"base": "Te", "second": "As", "second_percent": 46, "third": null, "third_percent": 0, "fourth": null, "fourth_percent": 0}, "nominal_atomic_percent": {"As": 46.0, "Te": 54.0}, "method": "One cell of this glass. A learned potential (a NEP) made a melt of about 100 atoms at 1400 K. The DFT code then cooled it on r²SCAN+rVV10's own forces, from 1200 to 300 K at 14 K/ps under 0.3 GPa, at Γ, with large-core PAW datasets, a cutoff of 300 eV, a smearing of 0.15 eV, steps of 12 fs and a loose convergence of the electrons. It then relaxed the atoms and the volume at 0 K, with its usual datasets. One cell's values scatter about the glass's. The load was chosen to bring six trial glasses near their measured densities when a learned potential cooled them. So fast a quench leaves more disorder than a real glass has, and the composition may really crystallise or unmix. The DFT code calculated the cells in r²SCAN+rVV10 at Γ, without spin. A cell counts as relaxed if no force is over 0.15 eV/Å. A learned potential proposes how the ions follow a strain or a field, and directions in which it slides are pinned. That can leave one cell's modulus a fifth too high. The moduli are Voigt's averages, an upper bound. Neighbours are counted within 0.4 Å of the sum of their covalent radii but not across four-membered rings, and their means are over the atoms. The mean bond length averages each kind of bond's median. The formation energy is from the elements' crystals, in the same build and at the same cutoff but on their own k-meshes, with no correction. The electrons' responses are plain r²SCAN's. ε∞ and the Born charges are by perturbation theory, on a shifted 2×2×2 mesh. The spectrum is the DFT code's, of independent electrons on a 2×2×2 mesh, with the empty bands raised by HSE06's shift. Tauc's line is fitted where α is 100,000 to 400,000 per cm. The index is at 1550 nm, from that spectrum alone. The index leaves out the defects' absorption, below the Tauc gap or under 0.25 eV in r²SCAN. From that cut up to the foot of the range of Tauc's fit, or to 0.2 eV above the cut if that is higher, ε₂ is capped by a curve of Tauc's form, (1 − cut/E)², which is scaled to meet the spectrum there, so that ε₂ falls to zero with no step. That shape is a choice. The cut, and the share of ε₂ that the cap keeps, are the whole glass's. A nearly gapless cell's index can be a fifth from the others'. In plain r²SCAN this cell's gap is 0.63 eV at Γ, but 0.50 eV on the spectrum's mesh, so a gap at Γ overstates its band gap.", "check_against_measurements": "None of these values has been checked against measurements.", "atoms_in_the_cell": {"As": 46, "Te": 54}, "density_g_per_cm3": 5.176, "youngs_modulus_gpa": null, "mean_coordination": 2.5, "mean_bond_length_angstrom": 2.625, "formation_energy_ev_per_atom": 0.113, "static_dielectric_constant": 19.271, "refractive_index": 3.931, "tauc_gap_ev": 0.799, "bulk_modulus_gpa": null, "shear_modulus_gpa": null, "electronic_dielectric_constant": 14.089, "hse06_gap_between_levels_at_gamma_ev": 0.912, "failures": [], "structure_relaxed_by_dft": {"cubic_cell_side_angstrom": 14.912, "positions_angstrom": {"As": [[9.238, 9.593, 6.389], [7.486, 0.145, 0.497], [1.055, 6.838, 0.38], [2.372, 5.729, 12.029], [0.885, 14.499, 14.387], [7.761, 12.791, 1.575], [0.788, 9.16, 5.482], [9.163, 5.312, 5.474], [4.701, 12.815, 5.494], [12.743, 1.889, 8.801], [8.117, 9.299, 9.946], [14.438, 6.434, 7.736], [4.777, 7.939, 9.548], [3.22, 13.666, 3.709], [5.472, 7.176, 11.756], [7.366, 6.864, 4.76], [3.739, 1.726, 4.381], [8.572, 2.376, 7.74], [8.77, 11.855, 14.442], [7.861, 7.13, 11.21], [1.956, 0.231, 5.253], [10.313, 11.629, 7.366], [11.618, 14.668, 8.286], [0.877, 11.617, 5.911], [14.064, 8.853, 7.287], [7.113, 9.566, 7.62], [1.241, 0.64, 12.192], [12.942, 11.333, 9.138], [13.433, 5.438, 13.632], [3.219, 3.986, 5.248], [4.894, 1.839, 13.132], [8.521, 5.362, 1.536], [7.084, 14.675, 4.011], [10.271, 12.397, 3.716], [4.696, 4.866, 11.625], [11.913, 11.736, 5.479], [12.361, 1.543, 13.059], [1.671, 11.791, 3.564], [10.692, 2.365, 14.679], [0.853, 3.598, 8.232], [6.82, 1.62, 2.397], [7.436, 3.583, 5.839], [12.874, 6.87, 1.86], [0.837, 3.472, 5.747], [10.943, 13.02, 14.598], [11.303, 10.589, 10.824]], "Te": [[10.582, 8.479, 9.477], [14.156, 12.63, 13.457], [4.804, 0.374, 0.387], [5.743, 10.3, 13.254], [14.168, 1.597, 0.05], [14.545, 13.223, 2.685], [2.346, 6.962, 9.684], [7.598, 13.083, 12.411], [2.572, 4.145, 2.621], [3.008, 12.085, 7.36], [4.686, 9.702, 4.591], [4.802, 10.407, 10.52], [3.236, 12.326, 13.793], [8.559, 13.484, 6.813], [12.634, 9.516, 12.817], [8.711, 2.254, 12.974], [6.318, 5.29, 2.904], [9.057, 8.0, 1.884], [2.977, 7.737, 13.729], [12.557, 3.848, 11.771], [11.254, 8.138, 3.523], [6.294, 5.89, 6.947], [5.496, 0.566, 6.056], [3.109, 8.089, 6.182], [0.208, 9.906, 9.483], [10.339, 4.492, 3.249], [3.353, 14.119, 11.503], [3.781, 0.788, 8.911], [11.879, 5.588, 7.976], [11.471, 11.253, 1.62], [0.313, 0.957, 3.365], [14.004, 7.325, 11.803], [14.747, 5.855, 5.225], [5.531, 4.3, 14.037], [2.323, 6.94, 2.691], [6.824, 12.112, 8.469], [3.487, 3.497, 8.532], [6.705, 2.704, 9.568], [10.514, 0.186, 1.27], [1.16, 10.611, 13.166], [0.337, 1.077, 8.543], [2.421, 2.635, 13.467], [5.404, 11.671, 1.448], [8.279, 10.733, 4.206], [4.492, 8.847, 1.888], [11.247, 6.512, 14.727], [13.161, 13.667, 10.259], [8.284, 8.722, 13.263], [12.821, 14.151, 5.998], [12.101, 3.206, 6.634], [9.128, 4.196, 9.489], [9.552, 14.889, 11.659], [8.956, 1.636, 4.085], [14.412, 8.875, 0.988]]}}, "notes_on_the_results": {"why_null": "Values of youngs_modulus_gpa, bulk_modulus_gpa and shear_modulus_gpa that aren't known to be sound are left out."}, "run_times": ["melt and quench on a learned NEP in LAMMPS, and an anneal on PET-MAD-S 1.6, of which only 4 hot melts are used here, 6 runs (100 atoms): 926 to 1,060 s each on 4 vCPUs (AMD EPYC).", "r²SCAN+rVV10 dynamics in the DFT code, for one of a quench's four stages, 16 runs (100 atoms): 154 to 243 s each on one H100.", "r²SCAN+rVV10 relaxation, 4 runs (100 atoms): 200 to 348 s each on 8 vCPUs (Intel Xeon).", "r²SCAN optical spectrum and HSE06 levels in the DFT code, 4 runs (100 atoms): 124 to 478 s each on 16 vCPUs (AMD EPYC, Intel Xeon).", "r²SCAN+rVV10 elastic constants in the DFT code, with the ions' moves proposed by the learned potential PET-MAD-S 1.6, 4 runs (100 atoms): 208 to 424 s each on 16 vCPUs (AMD EPYC, Intel Xeon).", "r²SCAN response to a field in the DFT code, 4 runs (100 atoms): 22 to 36 s each on one H100.", "r²SCAN+rVV10 force constants in the DFT code, along moves proposed by the learned potential PET-MAD-S 1.6, 4 runs (100 atoms): 155 to 231 s each on 16 vCPUs (AMD EPYC, Intel Xeon)."]}